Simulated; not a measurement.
{"film": "amorphous In–Ga–Zn oxide (In:Ga:Zn = 5:1:6)", "defect": "an oxygen vacancy", "method": "Plane-wave PAW DFT in VASP 6.6.1, with the potentials In_d, Ga_d_GW, Zn, O and H, at 450 eV, in a periodic amorphous cell of about 72 metal atoms, made self-consistent at the one k-point (¼, ¼, ¼). Each run begins with a rough one in PBEsol, which in a charged cell gives a BRMIX warning, as it starts from neutral atoms. Every run is a single point at a structure that r²SCAN relaxed in our DFT code, in a cell that a learned potential had quenched. A defect's structure is a minimum from a search about one site. It needn't be the lowest there, nor its charge the stable one. The cell has one defect for about 100 O, and a uniform background cancels any charge. Its O are matched to the perfect film's by the least movement, which also names any vacant site, and a distance from the defect is from the nearest of that site and its H. r²SCAN and LAK are meta-GGAs, and HSE06 is a screened hybrid. A quadrupole coupling, as NMR sees it, is C_Q = eQV_zz/h, where V_zz is the largest principal value in size of the electric field gradient at the nucleus, with the atoms at rest and no spin. η is that tensor's asymmetry, from 0 to 1, and near 1 the sign of C_Q means little. Q is 2.85783 for ²H, −25.58 for ¹⁷O, 772 for ¹¹⁵In, 107 for ⁷¹Ga and 122 for ⁶⁷Zn, in mb (Pyykkö, Mol. Phys. 116, 1328, 2018), the last good to 8%. The cores are frozen, so their polarisation is left out. The atoms described are any H, any hydroxyl's O, the nearest metal to any H on metal and, where electrons are trapped, the nearby metal or pair of metals whose spheres gain most s electrons in r²SCAN. Beside an H, those must also match the metals that hold the electrons in our DFT code. If that leaves no O or no metal, the most changed one is added, which is that within 4 Å whose 1s level the defect moves most, up or down. In, Ga and Zn count as bonded to O within 2.65, 2.35 and 2.5 Å, and to H within 2.45, 2.2 and 2.25, and H to O within 1.3.", "film's_making": "The film is modelled by 7 cubic, periodic and stoichiometric cells of 162 atoms, with no surface and no hydrogen of their own. A learned potential cooled each from a melt, at 10 K/ps from 1,900 to 700 K, at no pressure. 1 more of this film's cells was dropped for beginning to crystallise. r²SCAN relaxed the cells to zero pressure, though a cube keeps a shear stress of about 1 GPa, and aged them: it put a vacancy (neutral, and +2) or a proton at each O, or a hydride beside each metal atom, relaxed, undid that and relaxed again, and kept any form that was over 0.04 eV lower with no O–O or metal–metal bond. A wider search can still find lower ones. A sputtered or ALD film isn't made so, and its structure may differ.", "known_errors": "Against PySCF's r²SCAN with all electrons in 11 small molecules, the gradients at In, Ga and Zn were on average 10 to 12% too small with the usual potentials, and 2 to 4% with semicore ones, which free the next s and p shells. With either they were about 4% too small at O, and 3% too large at H. In four cells of amorphous InGaZnO₄, semicore potentials raised In's by 10%, Ga's by 9% and Zn's by 4%. No value here is corrected for that. In five defects' cells with the usual potentials, a cutoff of 600 eV or four k-points moved an element's in r²SCAN by under 1% on average. No larger cell was tried, and no second code has repeated a film.", "lab_check": "Against seven measured couplings of Zn, Ga and O in crystalline oxides and hydroxides, r²SCAN's median miss was 20%, which misses our bar of 15%, LAK's 20% and HSE06's 18%. r²SCAN's were 20 to 26% too small at three Ga, 43% at the one Zn, and up to 17% too large at three O. With semicore potentials, which we tried afterwards, its median miss was 18%. We found none at In or H, or in a film.", "series": "Quadrupole couplings: oxygen vacancies in amorphous In–Ga–Zn oxide (In:Ga:Zn = 5:1:6)", "cell": {"name": "cell 3, site 73", "atoms_with_no_defect": "In30 Ga6 Zn36 O90", "side_Å": 12.78, "film's_density_g/cm³": 6.14}, "charge": "+2", "metals_about_the_vacant_site_in_the_perfect_film": "InGaZn", "atoms_within_4_Å_of_the_defect_or_described_below,_by_their_numbers_in_this_cell,_xyz_in_Å": "the vacant site: 0.00 0.00 0.00; O 154: -0.52 -0.98 -1.85; Zn 60: 0.84 0.94 2.06; Ga 33: 1.95 -1.79 0.38; O 111: -0.38 2.48 -1.11; In 22: -1.21 0.93 -2.30; O 153: 1.93 -0.74 1.88; O 94: 0.49 -2.84 0.52; O 125: -0.97 1.52 2.35; O 101: 2.93 -0.90 -0.90; Zn 57: -1.00 -2.58 1.59; O 149: -2.42 -2.06 0.39; O 126: 2.25 2.00 1.29; Zn 52: -1.94 -2.23 -1.55; O 104: 0.89 0.97 -3.11; In 3: 1.59 2.51 -1.73; In 13: 1.08 -1.13 -3.33; In 26: -3.77 -0.55 0.84", "about_this_form": ["The perfect film here is a lower form of the cell, to which the search for this defect led."], "nuclei": [{"nucleus": "¹⁷O of atom 111", "is": "the most changed O within 4 Å", "neighbours_(and_how_many_O_each_metal_has)": "In at 2.07 Å (5 O), In at 2.07 Å (5 O), In at 2.12 Å (5 O)", "from_the_defect_Å": 2.74, "in_the_perfect_film": "In at 2.09 Å (5 O), In at 2.18 Å (6 O), In at 2.21 Å (5 O), Zn at 2.25 Å (4 O)", "moved_from_there_Å": 0.23, "in_the_perfect_film_in_r²SCAN": {"C_Q_MHz": 3.03, "η": 0.83}, "C_Q_MHz": {"r²SCAN": 4.07, "LAK": 3.68, "HSE06": 4.36}, "η": {"r²SCAN": 0.36, "LAK": 0.34, "HSE06": 0.38}}, {"nucleus": "⁶⁷Zn of atom 52", "is": "the most changed metal within 4 Å", "neighbours": "O at 1.92, 2.00, 2.01 and 2.02 Å; nearest metal Zn at 2.86 Å", "from_the_defect_Å": 3.33, "in_the_perfect_film": "O at 1.97, 1.99, 2.00 and 2.04 Å; nearest metal Zn at 2.75 Å", "moved_from_there_Å": 0.29, "in_the_perfect_film_in_r²SCAN": {"C_Q_MHz": -19.5, "η": 0.32}, "C_Q_MHz": {"r²SCAN": 22.8, "LAK": 23.2, "HSE06": 22.9}, "η": {"r²SCAN": 0.28, "LAK": 0.28, "HSE06": 0.3}}], "other_atoms_within_4_Å": {"columns": "the atom (and its neighbours), its distance from the defect in Å, C_Q in MHz in the perfect film in r²SCAN, the same here in r²SCAN, LAK and HSE06, and η here in r²SCAN", "rows": ["O 154 (In2Zn, was In2Zn2) 2.16 5.00 4.45 4.08 4.71 0.65", "Zn 60 (4 O) 2.41 38.7 -24.1 -24.3 -25.3 0.86", "Ga 33 (4 O) 2.67 -14.6 32.2 32.2 33.4 0.41", "In 22 (5 O) 2.76 181 307 301 324 0.35", "O 153 (GaZn2, was In2GaZn) 2.79 2.86 4.07 3.80 4.22 0.70", "O 94 (GaZn2, was InGaZn2) 2.92 2.73 4.05 3.83 4.15 0.72", "O 125 (InZn2, was In2Zn2) 2.96 -2.56 3.61 3.35 3.79 0.56", "O 101 (In3Ga, was In2Ga) 3.19 -4.07 4.38 4.10 4.61 0.56", "Zn 57 (3 O, was 4 O) 3.19 41.5 56.6 57.4 57.2 0.42", "O 149 (InZn3) 3.20 2.09 1.93 -1.86 2.04 0.95", "O 126 (In2Zn, was In3Zn) 3.27 2.92 3.01 2.88 3.14 0.60", "O 104 (In3Zn) 3.38 -2.21 -1.67 1.52 -1.84 0.86", "In 3 (5 O, was 6 O) 3.44 -208 -204 -201 -215 0.94", "In 13 (5 O, was 6 O) 3.68 146 141 138 146 0.46", "In 26 (5 O) 3.90 -246 -258 -255 -273 0.61"]}, "run_times": ["r²SCAN ground state, with core levels and field gradients, in VASP, 2 runs (161 to 162 atoms): 526 to 857 s each on 16 vCPUs (AMD EPYC, Intel Xeon).", "LAK ground state, with core levels and field gradients, in VASP (161 atoms): 986 s on 16 vCPUs (Intel Xeon).", "HSE06 ground state, with core levels and field gradients, in VASP (161 atoms): 3,548 s on 16 vCPUs (AMD EPYC)."]}